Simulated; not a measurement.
{"material": "amorphous SiO₂/largely crystalline HfO₂ with an oxide layer of 75% Nb and 25% Li", "family": "dipole layers between amorphous silica and largely crystalline hafnia", "design": {"dopant": "Li", "codopant": "Nb", "share": 75}, "added_cations_1e14_per_cm2": {"Li": 1.81, "Nb": 5.44}, "method": "Learned potentials made this structure. NEP89 quenched the two films, and PET-MAD relaxed them, and then, with every mass set to 25 u, melted the middle of the stack at 5000 K, held it at 3200 K for 4.5 ps, cooled it to 1400 K in 9 ps and then to 100 K, and relaxed it. r²SCAN at 500 eV (PAW, Γ point, dipole correction) then relaxed it for up to 12 steps, towards 0.12 eV/Å. Atoms tagged 0 stayed where the potentials put them, and those tagged 2 moved as one body. The undoped stacks' and crystalline oxides' values were calculated beforehand in the DFT code, with the same PAW files. A threshold shift is the vacuum step of a blank, which is the same stack with a layer of HfO₂, less this stack's.", "check_against_measurements": "This method missed its check: for six elements, differences between mean shifts were 0.32 V off, where 0.25 was allowed and predicting no change gives 0.44. That supports a large change's direction, and not its size. The other quantities are unchecked. No measured shift was compared for Li. No measured shift was compared for Nb.", "limits": "There is no silicon channel, gate metal or fixed charge, and the layer was put at the interface by hand. The potentials have no explicit long-range electrostatics. PET-MAD's energies favour large dipoles more than r²SCAN's do, so it probably exaggerates differences between layers. The slab's free faces can set its gap. The melt's height is fixed by an assumed volume for each oxide, which the added thickness mostly repeats.", "note": "This is one small glass. Its step scatters from glass to glass by 0.6 to 1.2 V, depending on the layer, so only the mean of many is a prediction. A state's shares are as the DFT code divides it among the atoms, and another division would give other shares.", "zero_of_the_shifts": "The blank only adds HfO₂ to HfO₂, which should shift nothing, yet its vacuum step lies 0.26 ± 0.05 V from that of the stack with no layer, for an unknown cause. So the zero of these shifts is unsure by about that much, and those from the blank were mostly more negative than the measured ones.", "threshold_shift_of_all_cells_V": {"mean": -0.38, "standard_error": 0.066, "cells": 128, "mean_from_the_stack_with_no_layer": -0.116}, "r2SCAN": {"vacuum_step_hafnia_less_silica_eV": -1.975, "slab_gap_eV": 3.665, "highest_filled_state_shares": {"Si": 0.01, "O": 0.96, "Hf": 0.01, "Nb": 0.01, "Li": 0.0}, "lowest_empty_state_shares": {"Si": 0.0, "O": 0.31, "Hf": 0.05, "Nb": 0.64, "Li": 0.0}, "threshold_shift_V": 0.557, "largest_force_left_eV_per_angstrom": 0.655, "dopants": {"Li": {"effective_coordination_number": 3.87, "oxygen_bond_angstrom": 1.98, "share_of_its_oxygens_on_Si": 0.38, "share_of_its_oxygens_on_Hf": 0.62}, "Nb": {"effective_coordination_number": 4.48, "oxygen_bond_angstrom": 1.899, "share_of_its_oxygens_on_Si": 0.33, "share_of_its_oxygens_on_Hf": 0.56}}, "Si_O_Si_bridges": 42, "oxygens_on_one_Si": 13, "O_O_bonds": 0}, "structure_from_the_learned_potentials": {"cell_angstrom": [10.5, 10.5, 29.0], "elements": "Si O O Si Si Si Si O O Si Si O Si O O O O O O Si O O Si O O O O Si O Si O Si O O O O O O Si O O O Si O Si O Si Si O Si O Si Si O O Si O O O O O O O Si O Si O O O O O O O O O Hf Hf Hf O O O Hf O Hf O Hf O Hf Hf Hf O O O Hf O O Hf Hf O O Hf Hf O O O Hf O O Hf O O Hf O O O O O Hf Hf O O Hf O O Hf O O Hf Hf O O O O O O O O O O O Hf O O O O O Nb O Li O Li Nb Nb O O O O O Nb O O O O Nb Nb O O O", "tags": "000110000011010101110110011001011111011101001111100011011110010010101010121212222212222122112112112121211122111211212122112212222111211211211122111111111111111111111111", "positions_angstrom": [[0.76, 0.581, 5.86], [4.452, 4.374, 8.026], [8.65, 3.185, 6.749], [3.627, 3.47, 12.203], [9.668, 5.148, 10.447], [4.683, 7.5, 6.559], [5.706, 1.906, 5.952], [0.191, 9.733, 6.567], [2.17, 0.05, 5.208], [8.631, 1.666, 6.16], [7.093, 6.976, 10.725], [4.637, 7.802, 10.265], [9.533, 9.768, 7.709], [0.685, 9.899, 14.269], [4.379, 6.017, 5.947], [9.734, 3.913, 11.487], [1.183, 1.844, 6.785], [1.826, 0.151, 10.848], [8.485, 6.169, 10.912], [7.445, 1.327, 15.405], [5.341, 3.475, 5.688], [5.692, 10.049, 9.171], [5.942, 3.884, 14.479], [3.704, 10.429, 7.462], [3.813, 7.754, 7.915], [4.456, 10.089, 11.464], [0.439, 6.122, 10.767], [9.352, 4.511, 7.353], [2.787, 3.875, 6.049], [0.902, 8.28, 14.489], [4.206, 8.718, 5.569], [6.064, 6.437, 13.431], [10.46, 9.864, 9.007], [5.349, 4.311, 15.938], [7.589, 8.635, 19.675], [7.194, 2.26, 11.434], [7.197, 1.58, 5.41], [6.903, 8.605, 11.006], [3.319, 4.264, 9.195], [6.078, 6.328, 11.816], [8.646, 0.603, 7.402], [3.938, 3.831, 10.631], [1.56, 3.396, 6.997], [2.054, 3.38, 8.542], [3.342, 7.33, 9.434], [4.611, 9.654, 14.447], [0.932, 7.542, 11.387], [3.331, 0.718, 11.072], [2.142, 7.972, 10.364], [7.62, 7.162, 7.708], [9.89, 1.242, 5.167], [4.726, 0.668, 8.493], [5.442, 9.184, 10.524], [3.255, 1.879, 12.179], [8.622, 8.436, 7.705], [0.3, 10.198, 10.533], [6.932, 6.781, 9.122], [3.847, 1.343, 9.652], [4.804, 3.604, 13.334], [9.582, 4.357, 8.949], [0.354, 4.46, 6.718], [10.438, 8.827, 11.333], [4.675, 0.869, 5.233], [4.265, 4.461, 6.402], [8.967, 1.181, 16.011], [3.661, 10.243, 5.837], [2.869, 5.8, 9.393], [8.454, 5.859, 7.124], [1.14, 7.437, 13.054], [5.608, 1.663, 7.57], [6.839, 5.112, 13.927], [6.298, 7.531, 6.821], [4.783, 3.08, 18.158], [6.568, 1.422, 23.831], [7.333, 9.21, 17.02], [5.129, 1.421, 22.305], [8.893, 10.161, 19.755], [10.385, 4.917, 22.301], [6.242, 10.17, 22.018], [9.012, 4.916, 23.769], [3.716, 6.677, 21.826], [10.38, 1.421, 22.302], [1.05, 1.235, 16.453], [5.127, 8.423, 22.311], [3.714, 10.174, 21.823], [7.715, 10.17, 23.403], [8.974, 3.161, 21.818], [3.5, 6.52, 19.646], [7.718, 6.669, 23.403], [7.718, 3.166, 23.401], [4.324, 5.897, 17.797], [9.788, 0.892, 10.886], [3.756, 8.426, 23.783], [0.825, 4.86, 18.494], [4.859, 8.286, 19.947], [8.968, 6.671, 21.818], [3.485, 10.097, 19.715], [0.958, 1.432, 18.448], [1.316, 8.422, 23.83], [9.79, 6.814, 18.088], [2.465, 6.671, 23.408], [8.682, 3.161, 19.659], [6.251, 3.17, 22.01], [10.133, 1.351, 20.165], [2.359, 8.335, 20.036], [3.476, 3.237, 19.752], [1.001, 3.169, 22.01], [6.573, 4.917, 23.831], [1.225, 4.57, 14.207], [4.834, 4.906, 20.155], [2.142, 7.848, 15.435], [2.467, 3.169, 23.404], [1.928, 6.669, 18.139], [10.122, 8.398, 20.197], [0.994, 6.671, 22.017], [6.894, 7.728, 14.011], [0.992, 10.172, 22.017], [8.532, 6.662, 19.683], [2.463, 10.172, 23.407], [9.008, 8.421, 23.773], [6.329, 1.133, 16.609], [3.646, 6.605, 15.891], [3.758, 1.422, 23.779], [3.723, 3.168, 21.822], [6.192, 4.854, 17.846], [6.243, 6.672, 22.02], [1.321, 4.918, 23.83], [10.379, 8.422, 22.303], [5.134, 4.918, 22.306], [2.667, 4.938, 15.486], [7.273, 3.071, 18.078], [10.058, 10.029, 18.146], [8.964, 10.172, 21.816], [7.592, 4.868, 19.673], [4.924, 1.526, 20.166], [6.568, 8.42, 23.833], [2.118, 3.241, 18.131], [7.562, 1.213, 19.593], [1.315, 1.424, 23.832], [6.748, 6.738, 18.457], [0.92, 8.387, 18.612], [9.22, 1.621, 13.557], [3.761, 4.92, 23.775], [9.008, 1.416, 23.776], [7.817, 5.425, 16.559], [7.274, 10.481, 14.525], [6.116, 8.52, 18.24], [2.084, 10.047, 18.245], [3.536, 3.653, 16.636], [0.295, 4.943, 16.466], [9.097, 9.574, 16.514], [6.011, 1.615, 18.432], [8.869, 2.234, 11.831], [4.621, 6.576, 14.16], [6.987, 2.66, 14.643], [10.038, 7.898, 15.395], [1.025, 2.644, 14.251], [10.055, 4.988, 20.12], [6.095, 9.095, 15.084], [2.419, 1.414, 19.893], [5.109, 8.058, 16.617], [10.113, 3.104, 18.325], [2.27, 4.92, 20.007], [0.125, 1.142, 14.878], [9.417, 6.044, 15.905], [9.853, 5.424, 14.203], [5.094, 10.276, 18.394], [2.39, 4.416, 12.642]]}, "structure_after_r2SCAN": {"cell_angstrom": [10.5, 10.5, 29.0], "elements": "Si O O Si Si Si Si O O Si Si O Si O O O O O O Si O O Si O O O O Si O Si O Si O O O O O O Si O O O Si O Si O Si Si O Si O Si Si O O Si O O O O O O O Si O Si O O O O O O O O O Hf Hf Hf O O O Hf O Hf O Hf O Hf Hf Hf O O O Hf O O Hf Hf O O Hf Hf O O O Hf O O Hf O O Hf O O O O O Hf Hf O O Hf O O Hf O O Hf Hf O O O O O O O O O O O Hf O O O O O Nb O Li O Li Nb Nb O O O O O Nb O O O O Nb Nb O O O", "tags": "000110000011010101110110011001011111011101001111100011011110010010101010121212222212222122112112112121211122111211212122112212222111211211211122111111111111111111111111", "positions_angstrom": [[0.76, 0.581, 5.86], [4.452, 4.374, 8.026], [8.65, 3.185, 6.749], [3.582, 3.318, 12.088], [9.663, 5.075, 10.439], [4.683, 7.5, 6.559], [5.706, 1.906, 5.952], [0.191, 9.733, 6.567], [2.17, 0.05, 5.208], [8.631, 1.666, 6.16], [7.154, 6.949, 10.706], [4.66, 7.763, 10.266], [9.533, 9.768, 7.709], [0.814, 9.52, 14.038], [4.379, 6.017, 5.947], [9.614, 3.804, 11.455], [1.183, 1.844, 6.785], [1.847, -0.051, 10.819], [8.582, 6.207, 10.892], [7.724, 0.914, 14.819], [5.341, 3.475, 5.688], [5.695, 10.037, 9.168], [5.951, 3.538, 14.263], [3.704, 10.429, 7.462], [3.813, 7.754, 7.915], [4.479, 10.033, 11.461], [0.517, 5.928, 10.7], [9.352, 4.511, 7.353], [2.787, 3.875, 6.049], [1.006, 7.912, 14.356], [4.206, 8.718, 5.569], [6.147, 6.119, 13.338], [10.379, 9.909, 9.055], [5.389, 3.994, 15.717], [7.795, 7.95, 19.479], [7.26, 1.987, 11.246], [7.197, 1.58, 5.41], [6.921, 8.564, 11.009], [3.33, 4.226, 9.18], [6.157, 6.194, 11.729], [8.646, 0.603, 7.402], [3.978, 3.709, 10.563], [1.56, 3.396, 6.997], [2.054, 3.38, 8.542], [3.382, 7.287, 9.417], [4.688, 9.291, 14.347], [0.983, 7.359, 11.299], [3.309, 0.59, 11.036], [2.132, 7.899, 10.272], [7.62, 7.162, 7.708], [9.89, 1.242, 5.167], [4.726, 0.668, 8.493], [5.467, 9.146, 10.511], [3.162, 1.751, 12.118], [8.622, 8.436, 7.705], [0.31, 10.032, 10.583], [6.957, 6.758, 9.115], [3.8, 1.275, 9.642], [4.768, 3.387, 13.172], [9.582, 4.357, 8.949], [0.354, 4.46, 6.718], [10.442, 8.613, 11.282], [4.675, 0.869, 5.233], [4.265, 4.461, 6.402], [9.103, 0.525, 15.755], [3.661, 10.243, 5.837], [2.935, 5.757, 9.434], [8.454, 5.859, 7.124], [1.286, 7.161, 12.915], [5.608, 1.663, 7.57], [6.904, 4.722, 13.692], [6.298, 7.531, 6.821], [4.938, 2.373, 17.696], [6.803, 0.764, 23.423], [7.587, 8.652, 16.914], [5.365, 0.763, 21.898], [9.069, 9.48, 19.339], [10.621, 4.259, 21.893], [6.478, 9.512, 21.611], [9.248, 4.258, 23.362], [3.952, 6.019, 21.418], [10.615, 0.763, 21.895], [1.229, 0.838, 16.09], [5.363, 7.765, 21.903], [3.95, 9.516, 21.415], [7.951, 9.512, 22.996], [9.21, 2.503, 21.41], [3.601, 5.884, 19.317], [7.953, 6.011, 22.996], [7.954, 2.508, 22.994], [4.477, 5.407, 17.559], [9.911, 0.725, 11.183], [3.992, 7.768, 23.375], [1.05, 4.15, 18.085], [5.07, 7.708, 19.645], [9.204, 6.013, 21.411], [3.695, 9.498, 19.318], [1.154, 0.763, 18.114], [1.551, 7.764, 23.423], [9.868, 6.363, 17.669], [2.701, 6.013, 23.0], [8.863, 2.48, 19.246], [6.486, 2.512, 21.602], [10.322, 0.69, 19.777], [2.574, 7.726, 19.572], [3.708, 2.558, 19.35], [1.237, 2.511, 21.602], [6.809, 4.259, 23.423], [1.18, 4.18, 14.064], [5.084, 4.217, 19.715], [2.196, 7.431, 15.367], [2.702, 2.511, 22.997], [2.039, 5.998, 17.793], [10.379, 7.772, 19.778], [1.23, 6.013, 21.61], [6.962, 7.334, 14.058], [1.228, 9.514, 21.609], [8.738, 6.024, 19.329], [2.698, 9.514, 22.999], [9.244, 7.763, 23.366], [6.575, 0.401, 16.14], [3.734, 6.099, 15.698], [3.994, 0.764, 23.372], [3.959, 2.51, 21.414], [6.3, 4.254, 17.624], [6.478, 6.014, 21.612], [1.557, 4.26, 23.423], [10.615, 7.764, 21.895], [5.37, 4.26, 21.899], [2.705, 4.453, 15.312], [7.433, 2.463, 17.67], [10.293, 9.447, 17.757], [9.2, 9.514, 21.409], [7.822, 4.204, 19.334], [5.148, 0.884, 19.749], [6.804, 7.762, 23.426], [2.327, 2.579, 17.762], [7.775, 0.555, 19.134], [1.551, 0.766, 23.424], [6.918, 6.103, 18.219], [1.119, 7.789, 18.136], [8.938, 1.521, 13.704], [3.997, 4.262, 23.368], [9.244, 0.758, 23.368], [7.906, 4.878, 16.293], [7.428, 10.013, 14.023], [6.291, 7.872, 17.99], [2.309, 9.47, 17.824], [3.67, 3.045, 16.225], [0.299, 4.427, 16.151], [9.238, 9.088, 16.177], [6.224, 0.956, 17.942], [8.849, 2.106, 11.851], [4.654, 6.166, 13.962], [6.754, 2.171, 14.439], [10.12, 7.537, 15.189], [0.897, 2.262, 13.837], [10.292, 4.378, 19.687], [6.214, 8.872, 14.977], [2.604, 0.775, 19.562], [5.279, 7.516, 16.392], [10.301, 2.439, 17.927], [2.487, 4.234, 19.643], [0.213, 0.728, 14.635], [9.437, 5.659, 15.698], [9.91, 5.145, 13.964], [5.261, 9.658, 17.988], [2.336, 4.249, 12.498]]}, "run_times": ["melt and quench of 2 cells with the learned potential PET-MAD, 64 runs (168 atoms): 2,368 to 6,025 s each on 4 vCPUs (AMD EPYC, Intel Xeon).", "r²SCAN relaxation, 128 runs (168 atoms): 86 to 1,017 s each on 16 vCPUs (AMD EPYC, Intel Xeon).", "HSE06 single point, 4 runs (168 atoms): 381 to 480 s each on 16 vCPUs (AMD EPYC)."]}